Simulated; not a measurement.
{"formula": "TaNb2W3", "space_group": "P4/mmm", "property": "plasma frequency and Fermi velocity", "method": {"name": "r²SCAN", "program": "The DFT code and BoltzTraP2 26.3.1", "known_error": "In our tests on 28 metals, its plasma frequencies missed the measured ones by 13% in the median and were mostly too high, most of all in the magnets Fe and FeSn, at 1.7 and 2.6 times the measured."}, "notes": ["BoltzTraP2 interpolated the bands from 198 irreducible k-points. The sums over the Fermi surface are at 300 K, without spin–orbit coupling. The plasma frequency is Drude's, unscreened. All electrons are taken to have one mean free path λ, which isn't calculated. Correlations that make electrons heavier are left out."], "structure": {"cell": {"a": 3.227, "c": 9.683}, "sites": [["Ta", "1a", 0, 0, 0], ["Nb", "2g", 0, 0, 0.3331], ["W", "1d", 0.5, 0.5, 0.5], ["W", "2h", 0.5, 0.5, 0.1669]], "relaxed_in": "r²SCAN", "starting_structure": "a calculated one from the Alexandria database"}, "values": {"plasma_frequency_eV": 7.51, "rms_fermi_velocity_1e5_m_per_s": 7.38, "resistivity_times_mean_free_path_1e-16_ohm_m2": 7.4, "lowest_plasma_frequency_eV": 6.67, "highest_plasma_frequency_eV": 7.89, "resistivity_times_mean_free_path_along_best_axis_1e-16_ohm_m2": 6.62, "resistivity_times_mean_free_path_along_worst_axis_1e-16_ohm_m2": 9.67}, "ground_state": {"method": "r²SCAN", "program": "dft", "energy_above_hull_meV_per_atom": 23, "magnetic_order": "none"}, "notes_on_the_results": {"notes": ["The plasma frequency is 7.89 eV in the ab plane and 6.67 along c, with a root mean square of 7.51. On their own k-mesh, these sums have 0.67 states per eV and atom at the Fermi level.", "The resistivity times λ is 6.62 × 10⁻¹⁶ Ω m² in the ab plane and 9.67 along c, with a harmonic mean of 7.40."]}, "run_times": {"this_property": ["r²SCAN single point with band energies, 3 runs (6 atoms, 432 k-points): from 12 s (bands at 84 k-points) to 23 s (bands at 320 k-points) on 4 vCPUs (AMD EPYC), summing to 51 s.", "BoltzTraP2, band interpolation and Boltzmann transport, 2 runs (6 atoms, 9 bands): 13 s (84 irreducible k-points) and 13 s (198 irreducible k-points) on 4 vCPUs (AMD EPYC).", "Together these used 5.1 vCPU-minutes."]}}